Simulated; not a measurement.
{"material": "amorphous C₆₀B₄₀ at 2.356 g/cm³", "nominal_atomic_percent": {"B": 40.0, "C": 60.0}, "how_its_cells_were_made": "Learned potentials (NEPs) cooled 6 melts of about 100 atoms (starting temperature 3600 to 3900 K) at 8 to 34 K/ps, at the stated density. Of several coolings of each, the amorphous one of lowest energy was annealed by the learned potential PET-MAD. The amorphous ones were 6 from NEP89. VASP, in r²SCAN+rVV10 without spin, then relaxed each glass's atoms at 0 K. Springs hindered gas molecules from forming while it was hot. The density is an input. So fast a quench leaves far more dangling bonds than a real film has, and the composition may really crystallise or unmix.", "cell": "Number 2 of 6. One cell's values scatter about the glass's.", "atoms_in_the_cell": {"B": 40, "C": 60}, "structure": {"method": "A learned potential's quench, last relaxed in r²SCAN+rVV10 by our DFT code.", "cubic_cell_side_angstrom": 9.332, "positions_angstrom": {"B": [[0.57, 9.23, 6.95], [0.99, 2.09, 8.82], [1.05, 4.02, 7.26], [2.74, 7.75, 1.07], [2.98, 5.97, 0.74], [4.5, 4.45, 6.61], [4.73, 7.99, 2.09], [6.41, 4.3, 8.53], [4.79, 8.48, 6.41], [2.61, 6.52, 2.49], [8.95, 4.07, 3.76], [7.71, 2.44, 5.3], [8.67, 7.02, 5.19], [1.63, 6.74, 7.91], [9.07, 4.64, 8.51], [8.17, 5.15, 1.17], [6.45, 0.82, 7.1], [6.64, 6.26, 8.44], [5.86, 8.59, 0.05], [5.52, 3.38, 3.98], [5.53, 2.82, 1.33], [0.31, 9.17, 4.0], [0.31, 8.45, 1.48], [4.09, 1.07, 1.18], [6.54, 3.53, 6.51], [0.95, 2.13, 5.38], [5.44, 1.18, 3.62], [1.92, 1.04, 1.52], [2.72, 2.57, 6.93], [4.53, 1.9, 5.83], [2.35, 0.21, 7.06], [1.38, 0.31, 8.62], [2.15, 7.63, 5.7], [2.21, 4.32, 4.74], [8.57, 2.06, 7.68], [2.79, 9.09, 3.38], [6.59, 6.16, 6.37], [9.25, 2.61, 1.71], [8.06, 0.13, 9.07], [7.26, 7.75, 7.27]], "C": [[1.81, 8.91, 4.64], [2.82, 4.05, 2.16], [5.49, 7.02, 0.1], [8.22, 6.46, 1.94], [5.04, 5.31, 2.13], [4.24, 2.94, 7.01], [0.06, 3.22, 8.12], [4.48, 2.24, 4.29], [1.71, 3.35, 6.01], [7.83, 5.76, 5.44], [0.95, 5.02, 3.86], [0.81, 7.54, 6.9], [3.64, 5.26, 2.05], [6.69, 3.62, 4.95], [9.08, 2.39, 4.39], [2.9, 6.29, 5.47], [1.64, 8.91, 0.74], [5.29, 0.58, 6.04], [6.01, 7.55, 5.93], [6.97, 1.94, 2.14], [3.11, 7.35, 8.09], [3.35, 8.25, 6.94], [9.0, 1.2, 3.49], [5.65, 1.23, 2.07], [5.3, 9.28, 1.34], [5.68, 3.96, 2.47], [8.73, 7.84, 3.8], [2.5, 1.5, 8.16], [7.04, 3.35, 2.24], [5.88, 4.95, 7.16], [9.22, 0.72, 8.2], [6.39, 8.26, 4.67], [3.73, 1.63, 9.03], [7.65, 5.15, 9.03], [3.32, 7.86, 2.63], [2.08, 3.7, 1.0], [8.46, 0.1, 1.25], [4.62, 2.52, 8.41], [3.26, 2.25, 3.44], [7.27, 7.77, 3.56], [1.39, 0.64, 5.72], [2.73, 3.53, 3.46], [0.04, 7.08, 2.59], [8.3, 1.23, 2.15], [7.31, 2.13, 6.82], [5.63, 6.67, 1.79], [8.42, 3.87, 2.1], [2.06, 4.83, 0.15], [8.76, 7.71, 6.58], [7.0, 6.99, 2.39], [1.19, 6.14, 3.06], [6.8, 9.07, 8.23], [3.91, 6.93, 9.18], [3.02, 1.09, 2.56], [5.92, 0.22, 4.67], [7.77, 4.63, 4.7], [1.25, 5.28, 8.31], [1.25, 2.4, 1.02], [5.57, 3.19, 9.18], [3.54, 5.22, 5.65]]}}, "density": {"method": "It's an input.", "g_per_cm3": 2.36}, "pressure": {"method": "The static pressure at that density, in r²SCAN+rVV10 by our DFT code.", "known_error": "It was within 1.5 GPa of VASP's in 19 films. It depends on the quench, and isn't a prediction of a deposited film's stress.", "gpa": -4.7}, "thermal_conductivity": {"method": "Calculated by the harmonic theory of Allen and Feldman, in r²SCAN+rVV10 without spin, by our plane-wave PAW DFT code. That relaxed the cell's atoms again at its volume, to 0.003 eV/Å, and found its force constants by perturbation theory, at 500 eV and the k-point (¼, ¼, ¼). They were interpolated to 4×4×4 wavevectors. The long-ranged forces of the Born charges are left out in this cell, where the filled and empty levels at that k-point, which may be a defect's, lie within 0.5 eV, and the levels there are smeared by 0.05 eV. A mode's diffusivity sums its couplings to the others by the heat flux, and we gave that sum's delta function a Gaussian's standard deviation of 2.3 meV, which is four spacings of the lower half of the modes. The modes have Bose–Einstein statistics, and the structure is frozen at every temperature. Anharmonicity, the long free paths of sound waves, any electrons' heat and a film's interfaces are left out.", "known_error": "It failed its check, and can read far too low. For 17 films of silicon nitride, silicon and carbon at room temperature, it gave a median 0.7 of the measured value, and 0.4 to 1.0 for eight in ten. It told them apart no better than one constant does. Hydrogenated silicon came out at a third of the measured value, and a bulk diamond-like carbon at under a tenth. Three carbon films read 0.8 to 1.5 at room temperature, and 0.4 to 0.9 at 100 K.", "cautions": ["Some of these results are doubtful; see the notes after them."], "at_300_k_w_per_m_k": 1.76, "along_x_y_and_z_at_300_k_w_per_m_k": [1.66, 1.99, 1.63], "by_temperature_w_per_m_k": {"100 K": 0.477, "150 K": 0.855, "200 K": 1.21, "250 K": 1.51, "300 K": 1.76, "400 K": 2.11, "500 K": 2.33, "600 K": 2.47}, "notes_on_the_results": {"cautions": ["In this cell, halving or doubling the Gaussian changes the value at 100 K by 27%."]}}, "run_times": ["r²SCAN+rVV10 relaxation, perturbation theory and Allen–Feldman sums in our DFT code (100 atoms): 308 s on 16 vCPUs (AMD EPYC)."]}